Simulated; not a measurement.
{"formula": "Mg2ZnSeS2", "space_group": "Cmc2_1", "property": "point defect", "of": {"defect": "N on Se's site"}, "method": {"name": "HSE06 supercell at one k-point, with the atoms held where r²SCAN left them after a search in PBEsol, and corrected for its size", "program": "VASP 6.6.1, with our DFT code for the band gap and the permittivities, and pydefect 0.10.1 for the correction", "known_error": "Only two deep acceptors' levels were checked, which were 0.06 and 0.13 eV deeper than measured."}, "notes": ["Charges from +3 to −1 were calculated, in a supercell of 48 atoms whose images lie 9.6 Å apart. There, at one mean-value k-point, away from Γ, VASP relaxed 19 defect structures with PBEsol, and then, with r²SCAN, the best at each charge that the defect held. A relaxation stops, often at its first step in the second functional, once it is predicted to gain under 4 meV more in the first or 8 meV in the second, and that gain is counted. One that runs out of steps may have up to 50 meV left. The size correction (after Kumagai and Oba) uses a static permittivity of 7.0 to 7.6 by axis.", "Only the nearest neighbours are listed, so longer bonds may be left out.", "The remaining notes are on the crystal's structure and ground state.", "The gap in r²SCAN is typically 20 to 30% too narrow, by our tests."], "caution": "Some of these results are doubtful; see the notes after them.", "structure": {"cell": {"a": 11.991, "b": 6.971, "c": 6.532}, "sites": [["Mg", "8b", 0.1706, 0.1625, 0], ["Zn", "4a", 0, 0.3251, 0.4845], ["Se", "4a", 0, 0.3421, 0.8607], ["S", "8b", 0.163, 0.1692, 0.3759]], "relaxed_in": "r²SCAN", "starting_structure": "a calculated one from the Alexandria database"}, "values": {"host_band_gap_eV": 3.81, "stable_charges": [3, 2, 1, 0, -1], "transition_levels": [{"charges": "+3/+2", "above_valence_band_eV": 0.13, "below_conduction_band_eV": 3.68}, {"charges": "+2/+1", "above_valence_band_eV": 0.29, "below_conduction_band_eV": 3.52}, {"charges": "+1/0", "above_valence_band_eV": 0.37, "below_conduction_band_eV": 3.44}, {"charges": "0/-1", "above_valence_band_eV": 0.96, "below_conduction_band_eV": 2.85}]}, "ground_state": {"method": "r²SCAN", "program": "our DFT code", "energy_above_hull_meV_per_atom": 36, "magnetic_order": "none"}, "notes_on_the_results": {"notes": ["VASP then ran HSE06 on five of the defect's structures and on the perfect cell, with the atoms held. Those are the states that were stable in r²SCAN or might become so, and the hybrid hasn't tested any other charge. The valence-band top is the perfect cell's highest level, moved by r²SCAN's step from its k-point to the true top, and the gap of 3.8 eV is HSE06's by our DFT code.", "As the Fermi level rises through the gap, the defect's charge goes from +3 to +2, then +1, then 0, then −1. (+3/+2) lies 0.13 eV above the valence-band top and 3.68 eV below the conduction-band bottom. (+2/+1) lies 0.29 eV above the valence-band top and 3.52 eV below the conduction-band bottom. (+1/0) lies 0.37 eV above the valence-band top and 3.44 eV below the conduction-band bottom. (0/−1) lies 0.96 eV above the valence-band top and 2.85 eV below the conduction-band bottom.", "Counting from the valence-band top, the study from r²SCAN's energies, in the same gap, has (+2/0) at 0.24 eV; (0/−1) at 0.92 eV.", "At a charge of −1, it has 2 Zn at 1.96 Å and 2 Mg at 2.05 Å, where Se had 2 Zn at 2.46 Å and 2 Mg at 2.57 Å. At a charge of 0, with one unpaired electron and 92% of the atoms' spin on one N, it has 1 Zn at 1.94 Å and 2 Mg at 2.06 Å, where Se had 2 Zn at 2.46 Å and 2 Mg at 2.57 Å (of which 1 Zn is now 3.72 Å away), and lies 0.6 Å off the site. At a charge of +1, it has 1 Zn at 1.96 Å, 1 Se at 2.04 Å and 2 Mg at 2.17 Å, where Se had 2 Zn at 2.46 Å and 2 Mg at 2.57 Å (of which 1 Zn is now 4.69 Å away), and lies 1.4 Å off the site, and one Zn atom has moved 0.9 Å away from the defect's site. At a charge of +2, with one unpaired electron and 91% of the atoms' spin on one Se and one N, it has 1 Se at 1.86 Å, 1 Zn at 2.03 Å and 2 Mg at 2.23 Å, where Se had 2 Zn at 2.46 Å and 2 Mg at 2.57 Å (of which 1 Zn is now 4.32 Å away), and lies 1.1 Å off the site, and one Se atom has moved 1.0 Å towards the defect's site. At a charge of +3, it has 1 Se at 1.87 Å, 1 Zn at 2.01 Å and 2 Mg at 2.17 Å, where Se had 2 Zn at 2.46 Å and 2 Mg at 2.57 Å (of which 1 Zn is now 4.17 Å away), and lies 1.0 Å off the site, and one Se atom has moved 1.9 Å off its site, and one S and one Se have formed a bond of 2.26 Å.", "That near the valence-band top, and at so high a charge, (+3/+2) and (+2/+1) may not lie in the gap at all, given the error of the correction for the cell's size.", "The charges +2 and +1 are stable by 0.08 eV at most, which is within this method's error, so they may not all be stable. In the study in r²SCAN, the last hole at a charge of +3, +2 and +1 is bound hardly more deeply, if at all, than one that traps itself in the perfect crystal, which gains 0.20 eV with its self-interaction avoided. So it may belong or pass to the host, and those charges may not be stable. HSE06 often makes so wide a gap too narrow, by a few tenths of an eV or, in the widest, by over 2 eV, so levels may lie further from one edge or both than is given, and one just inside the true gap may be missed."]}, "run_times": {"this_property": ["Our DFT code, r²SCAN single point (12 atoms, 36 k-points): 14 s on 4 vCPUs (Intel Xeon Platinum 8259CL).", "Our DFT code, HSE06 single point (12 atoms, 3×3×3 k-mesh): 29 s on 16 vCPUs (AMD EPYC).", "Our DFT code, r²SCAN single point with band energies (12 atoms, 105 k-points, bands at 4 k-points): 11 s on 4 vCPUs (Intel Xeon 6975P-C).", "Our DFT code, r²SCAN DFPT Γ-point phonons, permittivity and Born charges with their ground state (12 atoms, 36 k-points, further k-points of its own for the field's response): 39 s on 16 vCPUs (AMD EPYC).", "pydefect, finite-size charge corrections, 24 runs: 1 to 3 s each on 4 vCPUs, summing to 49 s.", "Its runs, timed or not, include those on the perfect crystal, and the semilocal search for the defect's structures."]}}